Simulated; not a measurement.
{"formula": "Pd4Ga3Al", "space_group": "R3", "property": "orbital make-up of the electronic states", "method": {"name": "r²SCAN, with Löwdin's projections of the states", "program": "our DFT code", "known_error": "In our tests on 61 crystals, our DFT code and VASP agreed within 0.05 eV on a centre and 1 point on a share nine times in ten, but another choice of orbitals often changes a share by 10 to 60% of itself, and typically moves a centre by 0.1 eV, or by 0.3 for an early metal's d and 0.7 for a metal's p."}, "notes": ["Our DFT code projects the states on free atoms' orbitals, made orthogonal by Löwdin's method, and our own script averages over energy, so counts and shares are approximate.", "A shell's centre is the mean energy of the middle 80% of its filled states, over all its element's atoms, and its marks are the means around their 10% and 90% points. Its count includes its share of the bonds, so a formally empty shell has one too.", "Energies are from the Fermi level, and states are counted down to −12 eV, or −17 for Ga 4s, Ga 4p and Al 3p. A shell may have gaps between its marks, so its centre is a mean and needn't be a level. Weight in a distant band can pull a mark far out, and the centre too.", "Densities of states are of both spins, and are converged to about 5%, except beside narrow peaks and in dips. Those at the Fermi level are averaged over about 0.1 eV, so beside a steep edge they take in its tail.", "The rest of the states lies in shells that aren't named, such as most elements' outer s, or in no orbital, as between the atoms. Most metals' empty p shells aren't projected on, so their neighbours' counts and shares take in part of that weight."], "values": {"filled_shells": {"Pd 4d": {"electrons_per_atom": 9.3, "centre_eV": -3.58, "lower_mark_eV": -5.5, "upper_mark_eV": -1.9}, "Ga 4s": {"electrons_per_atom": 1.1, "centre_eV": -6.87, "lower_mark_eV": -9.6, "upper_mark_eV": -1.4}, "Ga 4p": {"electrons_per_atom": 2.1, "centre_eV": -3.89, "lower_mark_eV": -7.9, "upper_mark_eV": -0.6}, "Al 3p": {"electrons_per_atom": 2.0, "centre_eV": -4.02, "lower_mark_eV": -8.3, "upper_mark_eV": -0.6}}, "states_at_the_fermi_level_per_eV_per_atom": 0.26, "mean_states_per_eV_per_atom_in_ranges_from_the_fermi_level": {"−1.5 to 0 eV": 0.39, "−0.3 to 0 eV": 0.36, "0 to 0.3 eV": 0.18, "0 to 1.5 eV": 0.2}, "shares_at_the_fermi_level_percent": {"Ga 4p": 37, "Pd 4d": 32, "Al 3p": 11, "Ga 4s": 10, "the rest": 11}, "states_at_the_fermi_level_per_eV_per_atom_of_its_element": {"Pd 4d": 0.16, "Ga 4s": 0.067, "Ga 4p": 0.25, "Al 3p": 0.22}}, "structure": {"cell": {"a": 6.919, "c": 8.475}, "sites": [["Pd", "3a", 0, 0, 0], ["Pd", "9b", 0.0255, 0.7626, 0.4759], ["Ga", "9b", 0.1017, 0.3932, 0.9096], ["Al", "3a", 0, 0, 0.7008]], "relaxed_in": "r²SCAN", "starting_structure": "a calculated one from the Open Quantum Materials Database"}, "ground_state": {"method": "r²SCAN", "program": "our DFT code", "energy_above_hull_meV_per_atom": 2, "magnetic_order": "none"}, "notes_on_the_results": {"notes": ["Within 1.5 eV of the Fermi level the density of states, per eV and atom and averaged over about 0.1 eV, is highest (0.45) at −0.45 eV. Within 1.5 eV of the Fermi level it is lowest (0.11) at +0.40 eV."]}, "run_times": {"this_property": ["Our DFT code, r²SCAN single point with density of states (8 atoms, 7×7×7 k-mesh, 14×14×14 k-mesh for the density of states): 35 s on 16 vCPUs (AMD EPYC)."]}}